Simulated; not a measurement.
{"material": "LaIr₅ on N-terminated diamond(001)", "family": "contacts to diamond", "design": {"semiconductor": "diamond", "face": "(001)", "contact": "LaIr5", "termination": "N"}, "name": "LaIr₅ on N-terminated diamond(001)", "semiconductor": "diamond", "semiconductor_face": "(001)", "contact": "LaIr5", "contact_structure": "relaxed from COD 1523280", "contact_space_group": "P6/mmm", "spin": "none, so any magnetic order is left out", "terminating_element": "N", "segregated_element": null, "method": "Periodic cells of alternating semiconductor and contact, each with two interfaces and its own orientation of the contact, which takes the strain. The learned potential PET-MAD chose each cell's endings and arrangement. Our DFT code then relaxed all but the semiconductor's middle in r²SCAN (PAW, 480 eV). A barrier joins r²SCAN's Fermi level to the bulk's HSE06 band edges through the electrostatic potential in that middle, with spin–orbit coupling in the valence edge. It and the interface energy are means of the cell's two interfaces. The interface energy is against the bulk semiconductor and the strained contact, whose strain energy is the learned potential's, at the chemical potentials given, which are in the middle of any range that is left free, and against the pure element for any added atoms. That with no reservoir has each cell at the potentials that favour it least, of those that the two crystals allow. A relaxation has settled once its forces are under 0.12 eV/Å and the next step promises under 0.03 eV, or once they are under 0.35 eV/Å and two steps have gained under 0.03 eV.", "check_against_measurements": {"summary": "This method failed its comparison with measurements on such contacts. Against published hole barriers of 38 contacts on bare or terminated diamond, it was 0.62 eV off (root mean square), and 0.31 eV too high on average. The difference between two contacts or terminations was 0.66 eV off, which ties with the 0.67 eV of predicting none. Compounds and interface energies are unchecked. That comparison came before terminated faces were made to keep their order, and a rerun of most of those cases was no better. The calculated gap is 5.30 eV, against a measured 5.47 (as quoted by Baumann and Nemanich, Journal of Applied Physics 83, 2072, 1998). So these values are this method's, and aren't known to be a real contact's.", "properties": {}}, "notes": ["with one cell, the barrier is that of the arrangement found, and another search could give a different one", "every interface is clean and at 0 K; the search lets the outer 3 to 4 Å of each crystal mix, which for a reactive metal can take up most or all of the contact, as that may be only 11 Å thick", "the search is short and can miss the lowest arrangement, and the barriers have no image lowering or band bending", "the k-mesh is shifted to leave out the zone's centre, so states at a band's very edge aren't sampled; a negative barrier means that the Fermi level lies in the band, and its size is rough", "VASP supplied the band edges' small steps from the k-mesh to the true extrema, and the spin–orbit shift", "each face has one terminating atom for each of its outer atoms, and the search favoured arrangements that keep that layer on it under the contact"], "electron_barrier_eV": 3.33, "hole_barrier_eV": 1.96, "hse06_band_gap_eV": 5.3, "interface_energy_J_per_m2": 4.03, "interface_energy_with_no_reservoir_J_per_m2": 4.18, "values_are": "means over the cells", "cells_without_a_result": 0, "barrier_standard_error_eV": 0.17, "barrier_standard_error_is": "from the 0.17 eV by which such a contact's cells usually scatter", "chemical_potentials_against_the_elements_eV": {"C": 0.0, "La": -0.94, "Ir": -0.19}, "cells": [{"contact_face": "(20-21)", "contact_strains_percent": [3.0, -5.9], "area_angstrom2": 50.7, "formula": "C160Ir30La5N16", "electron_barrier_eV": 3.33, "hole_barrier_eV": 1.96, "interface_energy_J_per_m2": 4.03, "k_mesh": [6, 4, 1], "largest_force_eV_per_angstrom": 0.318, "relaxation_settled": true, "thickest_mixed_layer_angstrom": 0.0, "contact_atoms": 35, "contact_atoms_over_3.6_angstrom_from_the_semiconductors": 23, "structure_from_the_learned_potential": {"lattice_angstrom": [[-5.035, 0.0, 0.0], [-2.518, -10.071, 0.0], [2.493, 2.029, 32.207]], "species": ["Ir", "Ir", "Ir", "Ir", "Ir", "La", "Ir", "Ir", "Ir", "Ir", "Ir", "N", "N", "N", "N", "N", "N", "N", "N", "C", "C", "C", "C", "C", "C", "C", "C", "C", "C", "C", "C", "C", "C", "C", "C", "C", "C", "C", "C", "C", "C", "C", "C", "C", "C", "C", "C", "C", "C", "C", "C", "C", "C", "C", "C", "C", "C", "C", "C", "C", "C", "C", "C", "C", "C", "C", "C", "C", "C", "C", "C", "C", "C", "C", "C", "C", "C", "C", "C", "C", "C", "C", "C", "C", "C", "C", "C", "C", "C", "C", "C", "C", "C", "C", "C", "C", "C", "C", "C", "C", "C", "C", "C", "C", "C", "C", "C", "C", "C", "C", "C", "C", "C", "C", "C", "C", "C", "C", "C", "C", "C", "C", "C", "C", "C", "C", "C", "C", "C", "C", "C", "C", "C", "C", "C", "C", "C", "C", "C", "C", "C", "C", "C", "C", "C", "C", "C", "C", "C", "C", "C", "C", "C", "C", "C", "C", "C", "C", "C", "C", "C", "C", "C", "C", "C", "C", "C", "C", "C", "C", "C", "C", "C", "C", "C", "C", "C", "C", "C", "N", "N", "N", "N", "N", "N", "N", "N", "Ir", "Ir", "Ir", "Ir", "Ir", "La", "Ir", "Ir", "Ir", "Ir", "Ir", "La", "Ir", "Ir", "Ir", "Ir", "Ir", "La", "Ir", "Ir", "Ir", "Ir", "Ir", "La"], "cartesian_positions_angstrom": [[-5.059, -4.938, -12.704], [-5.022, -2.165, -12.781], [-6.224, -7.462, -12.5], [-3.774, -7.409, -12.488], [-2.505, -9.603, -12.047], [-2.521, -4.822, -10.994], [-1.304, -1.302, -10.742], [-3.715, -1.324, -10.744], [-5.03, -6.326, -10.454], [-5.037, -3.586, -10.449], [-5.037, -8.966, -10.414], [-3.748, -8.826, -8.866], [-6.318, -8.822, -8.869], [-3.754, -6.281, -8.853], [-6.31, -6.275, -8.856], [-1.274, -3.774, -8.83], [-3.76, -3.779, -8.827], [-1.289, -1.261, -8.794], [-3.743, -1.265, -8.796], [-3.773, -7.554, -8.047], [-6.298, -7.547, -8.048], [-3.772, -10.059, -8.01], [-6.294, -10.059, -8.02], [-6.284, -5.033, -8.01], [-3.785, -5.039, -8.008], [-3.771, -2.535, -8.005], [-1.263, -2.532, -8.003], [-2.517, -7.554, -7.14], [-5.035, -7.546, -7.131], [-2.518, 0.006, -7.106], [-2.515, -5.036, -7.108], [-2.511, -10.062, -7.115], [-5.036, -5.036, -7.106], [-5.034, -2.516, -7.108], [-2.516, -2.527, -7.1], [-5.03, -8.804, -6.235], [-2.516, -8.803, -6.234], [-2.516, -6.303, -6.234], [-5.034, -6.293, -6.232], [-5.034, -1.254, -6.229], [-2.515, -1.26, -6.223], [-5.035, -3.776, -6.224], [-2.516, -3.781, -6.219], [-3.775, -8.804, -5.341], [-6.291, -8.808, -5.345], [-1.255, -1.256, -5.334], [-6.292, -6.298, -5.341], [-3.776, -6.295, -5.34], [-1.255, -3.777, -5.332], [-3.777, -3.778, -5.334], [-3.777, -1.257, -5.337], [-6.295, -10.066, -4.452], [-3.776, -7.55, -4.449], [-3.776, -5.036, -4.447], [-1.259, -2.517, -4.447], [-6.295, -7.554, -4.45], [-6.294, -5.037, -4.449], [-1.26, 0.005, -4.45], [-3.776, -2.518, -4.448], [-5.036, -10.071, -3.561], [-5.036, -7.553, -3.561], [-5.036, -5.036, -3.561], [-2.518, -10.071, -3.561], [-2.518, -7.553, -3.561], [-2.518, -5.036, -3.561], [-2.518, -2.518, -3.561], [-5.036, -2.518, -3.561], [-5.036, -8.812, -2.67], [-5.036, -6.294, -2.67], [-5.036, -3.777, -2.67], [-2.518, -8.812, -2.67], [-2.518, -6.294, -2.67], [-2.518, -3.777, -2.67], [-2.518, -1.259, -2.67], [-5.036, -1.259, -2.67], [-1.259, -1.259, -1.78], [-3.777, -8.812, -1.78], [-3.777, -6.294, -1.78], [-3.777, -1.259, -1.78], [-6.294, -8.812, -1.78], [-6.294, -6.294, -1.78], [-1.259, -3.777, -1.78], [-3.777, -3.777, -1.78], [-3.777, -10.071, -0.89], [-3.777, -7.553, -0.89], [-3.777, -5.036, -0.89], [-3.777, 0.0, -0.89], [-6.294, -7.553, -0.89], [-6.294, -5.036, -0.89], [-1.259, -2.518, -0.89], [-3.777, -2.518, -0.89], [-5.036, -2.518, 0.0], [-2.518, -10.071, 0.0], [-2.518, -7.553, 0.0], [-2.518, -2.518, 0.0], [-5.036, -10.071, 0.0], [-5.036, -7.553, 0.0], [-5.036, -5.036, 0.0], [-2.518, -5.036, 0.0], [-5.036, -1.259, 0.89], [-2.518, -8.812, 0.89], [-2.518, -6.294, 0.89], [-2.518, -1.259, 0.89], [-5.036, -8.812, 0.89], [-5.036, -6.294, 0.89], [-5.036, -3.777, 0.89], [-2.518, -3.777, 0.89], [-3.777, -3.777, 1.78], [-3.777, -1.259, 1.78], [-6.294, -8.812, 1.78], [-1.259, -3.777, 1.78], [-1.259, -1.259, 1.78], [-3.777, -8.812, 1.78], [-3.777, -6.294, 1.78], [-6.294, -6.294, 1.78], [-3.777, -2.518, 2.67], [-6.294, -10.071, 2.67], [-6.294, -7.553, 2.67], [-1.259, -2.518, 2.67], [-3.777, -10.071, 2.67], [-3.777, -7.553, 2.67], [-3.777, -5.036, 2.67], [-1.259, -5.036, 2.67], [-2.518, -5.036, 3.561], [-2.518, -2.518, 3.561], [-5.036, -10.071, 3.561], [-5.036, -5.036, 3.561], [-5.036, -2.518, 3.561], [-2.518, -10.071, 3.561], [-2.518, -7.553, 3.561], [-5.036, -7.553, 3.561], [-5.039, -1.259, 4.45], [-2.518, -6.294, 4.444], [-5.034, -8.814, 4.447], [-5.036, -6.292, 4.448], [-2.518, -3.775, 4.449], [-5.036, -3.777, 4.447], [-2.522, -8.812, 4.446], [-2.52, -1.26, 4.451], [-3.775, -6.294, 5.333], [-6.297, -6.287, 5.333], [-3.778, -8.816, 5.336], [-6.296, -8.814, 5.328], [-1.257, -3.777, 5.338], [-1.261, -1.259, 5.337], [-3.778, -3.776, 5.335], [-3.78, -1.268, 5.339], [-3.779, -7.552, 6.218], [-6.296, -7.552, 6.21], [-3.777, -10.076, 6.229], [-3.78, -5.033, 6.225], [-1.259, -5.03, 6.231], [-3.783, -0.003, 6.216], [-1.262, -2.518, 6.226], [-3.779, -2.526, 6.23], [-2.517, -7.552, 7.1], [-5.042, -7.55, 7.106], [-2.52, -5.034, 7.116], [-5.046, -10.072, 7.111], [-7.55, -10.071, 7.118], [-2.519, -2.526, 7.119], [-5.037, -5.034, 7.123], [-5.037, -2.531, 7.118], [-5.036, -8.804, 7.986], [-2.524, -8.803, 7.991], [-2.524, -6.295, 7.986], [-2.518, -1.267, 7.993], [-5.039, -6.296, 8.001], [-5.04, -1.268, 7.996], [-2.52, -3.782, 8.016], [-5.043, -3.779, 8.022], [-6.295, -8.797, 8.884], [-3.783, -8.796, 8.891], [-3.783, -1.268, 8.895], [-3.768, -6.294, 8.896], [-6.315, -6.296, 8.896], [-1.256, -1.278, 8.897], [-3.785, -3.784, 8.926], [-1.257, -3.786, 8.93], [-6.262, -10.065, 9.68], [-3.814, -10.072, 9.675], [-3.79, -7.553, 9.712], [-6.277, -7.558, 9.712], [-3.807, -2.508, 9.741], [-3.798, -5.051, 9.739], [-6.279, -5.053, 9.742], [-1.239, -2.513, 9.746], [-2.522, -2.371, 11.297], [-2.522, -7.751, 11.335], [-2.524, -5.011, 11.34], [-6.242, -10.01, 11.625], [-3.833, -10.021, 11.622], [-5.044, -6.49, 11.863], [-5.038, -1.725, 12.934], [-1.268, -3.914, 13.356], [-3.718, -3.871, 13.403], [-2.514, -9.164, 13.662], [-2.538, -6.396, 13.586], [-2.499, -1.007, 14.497], [-4.987, -5.449, 15.028], [-6.195, -7.689, 15.388], [-5.015, -2.764, 15.511], [-3.669, -7.582, 15.612], [-4.995, 0.092, 16.135], [-2.454, -4.652, 16.544], [-4.987, -9.4, 16.952], [-3.675, -1.707, 17.48], [-5.021, -6.526, 17.579], [-1.169, -1.631, 17.702], [-4.966, -3.858, 18.065], [-2.51, -8.298, 18.592]]}, "structure_relaxed_in_r2scan": {"lattice_angstrom": [[-5.035, 0.0, 0.0], [-2.518, -10.071, 0.0], [2.494, 2.166, 32.237]], "species": ["Ir", "Ir", "Ir", "Ir", "Ir", "La", "Ir", "Ir", "Ir", "Ir", "Ir", "N", "N", "N", "N", "N", "N", "N", "N", "C", "C", "C", "C", "C", "C", "C", "C", "C", "C", "C", "C", "C", "C", "C", "C", "C", "C", "C", "C", "C", "C", "C", "C", "C", "C", "C", "C", "C", "C", "C", "C", "C", "C", "C", "C", "C", "C", "C", "C", "C", "C", "C", "C", "C", "C", "C", "C", "C", "C", "C", "C", "C", "C", "C", "C", "C", "C", "C", "C", "C", "C", "C", "C", "C", "C", "C", "C", "C", "C", "C", "C", "C", "C", "C", "C", "C", "C", "C", "C", "C", "C", "C", "C", "C", "C", "C", "C", "C", "C", "C", "C", "C", "C", "C", "C", "C", "C", "C", "C", "C", "C", "C", "C", "C", "C", "C", "C", "C", "C", "C", "C", "C", "C", "C", "C", "C", "C", "C", "C", "C", "C", "C", "C", "C", "C", "C", "C", "C", "C", "C", "C", "C", "C", "C", "C", "C", "C", "C", "C", "C", "C", "C", "C", "C", "C", "C", "C", "C", "C", "C", "C", "C", "C", "C", "C", "C", "C", "C", "C", "N", "N", "N", "N", "N", "N", "N", "N", "Ir", "Ir", "Ir", "Ir", "Ir", "La", "Ir", "Ir", "Ir", "Ir", "Ir", "La", "Ir", "Ir", "Ir", "Ir", "Ir", "La", "Ir", "Ir", "Ir", "Ir", "Ir", "La"], "cartesian_positions_angstrom": [[-5.173, -4.922, -12.681], [-5.001, -2.203, -12.775], [-6.221, -7.514, -12.519], [-3.759, -7.376, -12.603], [-2.556, -9.58, -12.005], [-2.554, -4.907, -10.925], [-1.32, -1.33, -10.73], [-3.738, -1.324, -10.729], [-5.058, -6.346, -10.486], [-5.045, -3.583, -10.467], [-5.036, -8.942, -10.408], [-3.74, -8.827, -8.875], [-6.321, -8.828, -8.875], [-3.761, -6.287, -8.865], [-6.313, -6.28, -8.865], [-1.269, -3.775, -8.843], [-3.773, -3.776, -8.849], [-1.289, -1.258, -8.794], [-3.756, -1.258, -8.796], [-3.774, -7.554, -8.053], [-6.295, -7.551, -8.052], [-3.77, -10.061, -8.017], [-6.299, -10.064, -8.02], [-6.27, -5.039, -8.015], [-3.797, -5.042, -8.017], [-3.782, -2.53, -8.013], [-1.263, -2.527, -8.012], [-2.519, -7.55, -7.143], [-5.035, -7.554, -7.139], [-2.518, 0.011, -7.112], [-2.515, -5.034, -7.13], [-2.515, -10.063, -7.11], [-5.033, -5.039, -7.105], [-5.04, -2.524, -7.108], [-2.522, -2.535, -7.111], [-5.035, -8.806, -6.232], [-2.517, -8.801, -6.239], [-2.516, -6.294, -6.244], [-5.036, -6.3, -6.233], [-5.036, -1.26, -6.23], [-2.517, -1.262, -6.237], [-5.035, -3.78, -6.218], [-2.518, -3.785, -6.227], [-3.774, -8.812, -5.343], [-6.296, -8.809, -5.342], [-1.261, -1.259, -5.342], [-6.295, -6.297, -5.343], [-3.774, -6.302, -5.344], [-1.261, -3.777, -5.335], [-3.775, -3.776, -5.334], [-3.775, -1.257, -5.343], [-6.294, -10.071, -4.45], [-3.776, -7.557, -4.451], [-3.776, -5.038, -4.452], [-1.26, -2.517, -4.447], [-6.295, -7.553, -4.451], [-6.294, -5.036, -4.45], [-1.259, -0.002, -4.45], [-3.776, -2.515, -4.448], [-5.036, -10.071, -3.561], [-5.036, -7.553, -3.561], [-5.036, -5.036, -3.561], [-2.518, -10.071, -3.561], [-2.518, -7.553, -3.561], [-2.518, -5.036, -3.561], [-2.518, -2.518, -3.561], [-5.036, -2.518, -3.561], [-5.036, -8.812, -2.67], [-5.036, -6.294, -2.67], [-5.036, -3.777, -2.67], [-2.518, -8.812, -2.67], [-2.518, -6.294, -2.67], [-2.518, -3.777, -2.67], [-2.518, -1.259, -2.67], [-5.036, -1.259, -2.67], [-1.259, -1.259, -1.78], [-3.777, -8.812, -1.78], [-3.777, -6.294, -1.78], [-3.777, -1.259, -1.78], [-6.294, -8.812, -1.78], [-6.294, -6.294, -1.78], [-1.259, -3.777, -1.78], [-3.777, -3.777, -1.78], [-3.777, -10.071, -0.89], [-3.777, -7.553, -0.89], [-3.777, -5.036, -0.89], [-3.777, 0.0, -0.89], [-6.294, -7.553, -0.89], [-6.294, -5.036, -0.89], [-1.259, -2.518, -0.89], [-3.777, -2.518, -0.89], [-5.036, -2.518, 0.0], [-2.518, -10.071, 0.0], [-2.518, -7.553, 0.0], [-2.518, -2.518, 0.0], [-5.036, -10.071, 0.0], [-5.036, -7.553, 0.0], [-5.036, -5.036, 0.0], [-2.518, -5.036, 0.0], [-5.036, -1.259, 0.89], [-2.518, -8.812, 0.89], [-2.518, -6.294, 0.89], [-2.518, -1.259, 0.89], [-5.036, -8.812, 0.89], [-5.036, -6.294, 0.89], [-5.036, -3.777, 0.89], [-2.518, -3.777, 0.89], [-3.777, -3.777, 1.78], [-3.777, -1.259, 1.78], [-6.294, -8.812, 1.78], [-1.259, -3.777, 1.78], [-1.259, -1.259, 1.78], [-3.777, -8.812, 1.78], [-3.777, -6.294, 1.78], [-6.294, -6.294, 1.78], [-3.777, -2.518, 2.67], [-6.294, -10.071, 2.67], [-6.294, -7.553, 2.67], [-1.259, -2.518, 2.67], [-3.777, -10.071, 2.67], [-3.777, -7.553, 2.67], [-3.777, -5.036, 2.67], [-1.259, -5.036, 2.67], [-2.518, -5.036, 3.561], [-2.518, -2.518, 3.561], [-5.036, -10.071, 3.561], [-5.036, -5.036, 3.561], [-5.036, -2.518, 3.561], [-2.518, -10.071, 3.561], [-2.518, -7.553, 3.561], [-5.036, -7.553, 3.561], [-5.034, -1.261, 4.452], [-2.517, -6.293, 4.448], [-5.033, -8.813, 4.45], [-5.033, -6.292, 4.451], [-2.519, -3.777, 4.451], [-5.031, -3.777, 4.45], [-2.516, -8.812, 4.45], [-2.52, -1.261, 4.45], [-3.774, -6.289, 5.342], [-6.294, -6.293, 5.337], [-3.775, -8.809, 5.34], [-6.293, -8.812, 5.341], [-1.256, -3.772, 5.337], [-1.26, -1.263, 5.338], [-3.776, -3.772, 5.345], [-3.776, -1.263, 5.344], [-3.775, -7.549, 6.226], [-6.293, -7.548, 6.225], [-3.778, -10.074, 6.224], [-3.776, -5.028, 6.235], [-1.256, -5.03, 6.227], [-3.774, -0.003, 6.229], [-1.258, -2.521, 6.233], [-3.777, -2.521, 6.241], [-2.516, -7.556, 7.113], [-5.035, -7.544, 7.116], [-2.514, -5.033, 7.121], [-5.034, -10.064, 7.122], [-7.554, -10.073, 7.116], [-2.514, -2.519, 7.13], [-5.036, -5.032, 7.132], [-5.038, -2.518, 7.132], [-5.036, -8.794, 8.0], [-2.517, -8.814, 8.001], [-2.515, -6.292, 7.995], [-2.516, -1.262, 8.005], [-5.031, -6.293, 8.017], [-5.033, -1.262, 8.01], [-2.517, -3.779, 8.026], [-5.033, -3.774, 8.029], [-6.294, -8.799, 8.901], [-3.777, -8.8, 8.899], [-3.777, -1.263, 8.914], [-3.754, -6.291, 8.906], [-6.313, -6.288, 8.905], [-1.253, -1.266, 8.913], [-3.777, -3.774, 8.943], [-1.254, -3.771, 8.939], [-6.27, -10.068, 9.686], [-3.802, -10.067, 9.685], [-3.785, -7.556, 9.736], [-6.282, -7.554, 9.738], [-3.805, -2.5, 9.77], [-3.79, -5.046, 9.753], [-6.28, -5.04, 9.752], [-1.223, -2.501, 9.77], [-2.512, -2.389, 11.305], [-2.518, -7.741, 11.352], [-2.526, -4.982, 11.377], [-6.25, -10.002, 11.619], [-3.833, -9.99, 11.621], [-5.049, -6.422, 11.828], [-5.056, -1.746, 12.887], [-1.246, -3.927, 13.433], [-3.712, -3.84, 13.472], [-2.472, -9.12, 13.665], [-2.582, -6.402, 13.553], [-2.469, -0.991, 14.501], [-4.951, -5.392, 15.1], [-6.148, -7.64, 15.385], [-4.972, -2.657, 15.492], [-3.603, -7.499, 15.691], [-5.007, 0.18, 16.174], [-2.401, -4.571, 16.558], [-4.963, -9.332, 16.947], [-3.627, -1.596, 17.42], [-4.972, -6.474, 17.634], [-1.137, -1.564, 17.761], [-4.86, -3.755, 18.049], [-2.495, -8.165, 18.617]]}}], "notes_on_the_results": {"notes": ["the search could add or remove atoms at the chemical potentials given, as if from a reservoir, and the interface energy includes what that gained; had the two crystals been their only source, with pure elements left over, the same cells would give 4.18 J/m², or less if those elements reacted in turn"]}, "run_times": ["structure search with the learned potential PET-MAD (211 atoms): 1,078 s on 16 vCPUs (Intel Xeon).", "r²SCAN relaxation in our DFT code (211 atoms): 851 s on 16 vCPUs (Intel Xeon).", "r²SCAN single point in our DFT code (211 atoms): 766 s on 16 vCPUs (AMD EPYC)."]}